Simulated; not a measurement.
{"step": "cyclo[C(CHC)CHCCHCHCH]* → cyclo[C(CHC)CCCHCHCH]* + H*", "face": "Ru(0001)", "about": "Part of a network of reactions for the thermal atomic layer deposition of Ru on itself. The slab was cut from the crystal at rev-vdW-DF2's lattice (a = 2.711, c = 4.276 Å), and is 6.4 Å thick, with its lowest 50% of atoms held. In rev-vdW-DF2's tests of this slab with Cl, CO and an adatom, a finer k-mesh than the energies' moved an energy of adsorption by up to 0.01 eV (0.5%), a wider cell (where the site was the same) by 0.01 eV (0.6%), and more held layers by 0.07 eV (3.3%), where the percentages are of those energies' mean size.", "method": "Plane-wave PAW DFT in our DFT code. rev-vdW-DF2 made the structures and vibrations, from starts that learned potentials proposed, and r²SCAN+rVV10, optB88-vdW and RPBE are single points on those structures. optB88-vdW is close kin to rev-vdW-DF2, so their agreement shows little, and RPBE has no dispersion, so it binds large fragments too weakly. A star marks what is adsorbed. Each fragment is alone in its cell on a clean face, where a film that grows is crowded and rough. Energies are electronic, with no zero-point energy unless they say so. The slab is Ru64, with its lowest 32 atoms held, in a cell of 1.02 nm² by 25 Å, with a dipole correction. Its k-mesh is 2×2 shifted for structures and 3×3 shifted for energies, which are extrapolated from a Gaussian smearing of 0.2 eV. Each energy had a search for lower electronic states. rev-vdW-DF2's also tested for a magnet, and the other methods have spin only where it found one. Wavenumbers are with the slab held still, so by the reduced mass the stretch of a bond to one of its atoms is too low, by up to about half where that atom is much the lighter. Reactants and products are each at their lowest found, and apart, from runs that aren't among those timed here. Atoms count as bonded within 1.22 times the sum of their covalent radii plus 0.1 Å, and hollows of different stacking aren't told apart.", "search": "The learned potential PET-MAD began 18 scans and 40 guesses with the bonds half made, and refined the lowest, which it also tried at 24 other places. Another learned potential climbed from 32 copies of the lowest tops. DFT tried 3 of the lowest paths, and a lower one may exist. Moves between sites and conformers are taken to be faster than the step. One calculator jumped between all these structures, which is the likely cause of any warning on its trajectory's energy.", "known_errors": ["Against 15 barriers of small molecules on Ru, Rh, Ir and NiAl, derived from measurements (three are those of functionals that match molecular beams, one of them RPBE), the mean absolute error was 0.41 eV (46% of the mean size) in rev-vdW-DF2, 0.50 (55%) in r²SCAN+rVV10, 0.35 (39%) in optB88-vdW and 0.16 (18%) in RPBE. On average rev-vdW-DF2 put the 7 from the gas 0.56 eV (77%) too low, the 5 splittings on the surface 0.29 eV (31%) too low and the 3 recombinations 0.28 eV (22%) too high. In rev-vdW-DF2, 29 differences between them of over 0.2 eV (0.87 on average) were 58% off, and 86% had the right sign. So rev-vdW-DF2 missed our pass mark (0.2 eV and 25%, with differences under 50% off and 85% right in sign). RPBE met it. Trends between faces are barely tested. No measured case had a halogen, a precursor or a large ligand, or was on Mo or a silicide.", "A random 162 steps were searched again on PET-MAD alone, about three times as hard and from another seed. In rev-vdW-DF2 its top was over 0.1 eV lower (about 14% of a typical barrier) in 24, and that much higher in 11. Only 10 of the lower ones were converged saddles that lead to the products, and those were at most 0.5 eV lower.", "As a test of the program alone, VASP made r²SCAN+rVV10 single points on the same structures for 1099 steps of smaller fragments without spin. Its barriers differed from our DFT code's by a mean 0.004 eV (0.6% of their mean size), and by at most 0.03."], "outcome": "The top is a saddle that was converged on DFT's forces, with a negative curvature along its mode. DFT relaxations from its two sides gave the structures before and after it. Those could stop at 0.05 eV/Å, so either may be a shelf and no true minimum.", "top_above_the_reactants_eV": {"rev-vdW-DF2": 0.87, "r²SCAN+rVV10": 0.91, "optB88-vdW": 0.78, "RPBE": 0.48, "range": "0.43 eV, 57% of their mean size (0.13 eV without RPBE)"}, "reaction_energy_eV": {"rev-vdW-DF2": 0.22, "r²SCAN+rVV10": 0.25, "optB88-vdW": 0.12, "RPBE": -0.21, "range": "0.46 eV, 230% of their mean size (0.13 eV without RPBE)", "signs": "differ, but only by RPBE's"}, "rates": {"about": "By transition-state theory, at kT/h over the highest in free energy of the top and the two sides, with no tunnelling, diffusion or count of equivalent paths. Where two fragments meet, a constant is per site, and is to be multiplied by both coverages. The adsorbate's atoms vibrate harmonically on a rigid slab, with imaginary modes and those under 50 cm⁻¹ raised to that, which understates the entropy of what is loosely bound.", "°C": [200, 300, 400], "forward": {"rev-vdW-DF2_zero_point_change_to_the_top_eV": -0.09, "rev-vdW-DF2_prefactor_over_the_top_at_300_°C_per_s": "3.2e+13", "log10_rate_constant_per_s": {"rev-vdW-DF2": [5.1, 6.6, 7.7], "r²SCAN+rVV10": [4.7, 6.3, 7.4], "optB88-vdW": [6.0, 7.4, 8.4], "RPBE": [9.3, 10.1, 10.7], "range": [4.6, 3.8, 3.3], "range_without_RPBE": [1.3, 1.1, 1.0]}}, "backward": {"rev-vdW-DF2_zero_point_change_to_the_top_eV": 0.0, "rev-vdW-DF2_prefactor_over_the_top_at_300_°C_per_s": "6.7e+12", "log10_rate_constant_per_s": {"rev-vdW-DF2": [5.8, 7.1, 8.0], "r²SCAN+rVV10": [5.7, 7.0, 7.9], "optB88-vdW": [5.7, 7.0, 7.9], "RPBE": [5.5, 6.8, 7.7], "range": [0.3, 0.3, 0.3], "range_without_RPBE": [0.1, 0.1, 0.1]}}}, "in_rev-vdW-DF2": {"apart": {"cyclo[C(CHC)CHCCHCHCH]*": "C to 3 Ru (×2); C to 1 Ru (×5)", "cyclo[C(CHC)CCCHCHCH]*": "C to 3 Ru; C to 1 Ru; C to 2 Ru (×2)", "H*": "H to 3 Ru"}, "along_the_path": {"before": {"eV_against_the_top_on_the_structures_mesh": -0.03, "parting_C5–H6_Å": 1.23, "bonded": "C to 3 Ru; C to 1 Ru; C to 2 Ru (×2); H to 1 Ru"}, "top": {"eV_against_the_top_on_the_structures_mesh": 0.0, "parting_C5–H6_Å": 1.44, "bonded": "C to 3 Ru; C to 1 Ru; C to 2 Ru (×2); H to 1 Ru"}, "after": {"eV_against_the_top_on_the_structures_mesh": -0.59, "parting_C5–H6_Å": 2.95, "bonded": "C to 3 Ru; C to 1 Ru; C to 2 Ru (×2); H to 3 Ru"}}, "at_the_top": {"bonds_to_the_slab_Å": {"C1–Ru(s)": [1.97, 2.05, 2.07], "C2–Ru(s)": [2.35], "C5–Ru(s)": [2.13, 2.19], "H6–Ru(s)": [1.68], "C7–Ru(s)": [2.06, 2.45]}, "own_bonds_Å": {"C1–C2": 1.43, "C2–C4": 1.45, "C4–C5": 1.44, "C5–C7": 1.43, "C7–C8": 1.42, "C8–C10": 1.41, "C4–C12": 1.41, "C10–C12": 1.4}, "bader_charge_e": -0.99, "bader_charges_e": {"C1": -0.49, "C2": -0.08, "C4": -0.01, "C5": -0.26, "C7": -0.27, "C8": -0.04, "C10": -0.01, "C12": -0.01}, "work_function_eV": {"clean": 5.3, "with_it": 4.56}, "d_band_centre_of_the_bonded_atoms_when_clean_eV": -1.46, "largest_move_of_a_slab_atom_Å": 0.2, "wavenumbers_cm-1": "645i 76 131 170 212 265 315 322 434 466 490 506 550 626 671 702 723 751 787 841 847 935 949 1027 1078 1123 1149 1212 1264 1303 1339 1371 1471 1494 1786 3060 3070 3077 3092", "structure_Å": "C1 0.00 0.00 1.31; C2 -0.31 0.98 2.30; H3 0.45 1.41 2.96; C4 -1.73 1.09 2.60; C5 -2.54 0.27 1.73; H6 -2.06 -1.08 1.77; C7 -3.97 0.30 1.75; C8 -4.60 1.06 2.77; H9 -5.69 1.05 2.88; C10 -3.80 1.79 3.67; H11 -4.30 2.37 4.45; C12 -2.40 1.84 3.58; H13 -1.84 2.48 4.26; Ru(s) -1.53 -0.80 0.20; Ru(s) 1.30 -0.81 0.08; Ru(s) -0.11 1.65 0.05; Ru(s) -2.83 1.57 0.00; Ru(s) -4.28 -0.79 0.03"}}, "run_times": ["a search for a fragment's poses with the learned potential PET-MAD (77 atoms): 705 s on 16 vCPUs (AMD EPYC).", "a search for a step's saddles with the learned potential PET-MAD (77 atoms): 1,073 s on 16 vCPUs (AMD EPYC).", "rev-vdW-DF2 search for a saddle and its ends in our DFT code, with the learned potential PET-MAD choosing the steps, 2 runs (77 atoms): 399 to 575 s each on 16 vCPUs (AMD EPYC).", "rev-vdW-DF2 relaxation of a slab in our DFT code (64 atoms): 29 s on 16 vCPUs (AMD EPYC).", "rev-vdW-DF2 single point on a slab in our DFT code, with a search for lower electronic states, 3 runs (64 to 77 atoms): 18 to 346 s each on 16 vCPUs (AMD EPYC).", "r²SCAN+rVV10 single point on a slab in our DFT code, with a search for lower electronic states, 2 runs (64 to 77 atoms): 115 to 182 s each on 16 vCPUs (AMD EPYC).", "optB88-vdW single point on a slab in our DFT code, with a search for lower electronic states, 2 runs (64 to 77 atoms): 35 to 53 s each on 16 vCPUs (AMD EPYC).", "RPBE single point on a slab in our DFT code, with a search for lower electronic states, 2 runs (64 to 77 atoms): 31 to 69 s each on 16 vCPUs (AMD EPYC).", "searches for saddles and their ends with a learned potential, and not DFT (77 atoms): 14 s on one shared H100.", "rev-vdW-DF2 force constants of an adsorbate by finite differences in our DFT code, 3 runs (77 atoms): 432 to 496 s each on 16 vCPUs (AMD EPYC)."]}